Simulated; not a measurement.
{"formula": "MgIn4", "space_group": "I4/m", "property": "electric field gradients and quadrupole couplings", "method": {"name": "r²SCAN", "program": "dft", "known_error": "In our tests on 74 crystals, 83 quadrupole couplings of various elements lay typically 10% from the measured ones, and within 25% four times in five, though small ones can be far off."}, "notes": ["The gradients are for atoms at rest. Vzz is the tensor's principal value of largest size. A coupling is the size of eQVzz/h, for the isotope's tabulated quadrupole moment Q (Stone, IAEA, INDC(NDS)-0833, 2021).", "Spin–orbit coupling is left out, which can move the gradients at and beside In. In our tests it moved some heavy elements' by next to nothing, and Bi's in Bi₂Se₃ by over half."], "caution": "Some of these results are doubtful; see the notes after them.", "structure": {"cell": {"a": 7.42, "c": 4.503}, "sites": [["Mg", "2a", 0, 0, 0], ["In", "8h", 0.2016, 0.3958, 0]], "relaxed_in": "r²SCAN", "starting_structure": "a calculated one from the Alexandria database"}, "values": {"sites": {"Mg": {"Vzz_1e21_V_per_m2": 0.12, "asymmetry": 0.0, "isotope": "25Mg", "quadrupole_coupling_size_MHz": 0.554, "highest_NQR_line_MHz": 0.166}, "In": {"Vzz_1e21_V_per_m2": 2.71, "asymmetry": 0.23, "Vzz_axis": "at right angles to c", "isotope": "115In", "quadrupole_coupling_size_MHz": 50.7, "highest_NQR_line_MHz": 8.41}}}, "ground_state": {"method": "r²SCAN", "program": "dft", "energy_above_hull_meV_per_atom": 21, "magnetic_order": "none"}, "notes_on_the_results": {"notes": ["At In, a coarser mesh of k-points changes the gradient by 6%.", "By Löwdin's projections, In's p orbital along the axis of Vzz holds 0.60 electrons, and the two across it 0.70 each on average. These counts move charge from anions to cations, so they compare only between sites with like neighbours, and to about 0.03 electron. In our tests an imbalance of under 0.2 electron followed the gradient poorly.", "At Mg, a coarser mesh of k-points may change the gradient by up to a quarter, or by 0.04 × 10²¹ V/m² where it is small."]}, "run_times": {"this_property": ["r²SCAN single point with electric field gradients (5 atoms, 3,072 k-points): 8 s on 16 vCPUs (AMD EPYC).", "r²SCAN single point with electric field gradients (5 atoms, 1,440 k-points): 16 s on 4 vCPUs (AMD EPYC).", "r²SCAN single point (5 atoms, 768 k-points): 13 s on 4 vCPUs (AMD EPYC).", "Together these used 4.1 vCPU-minutes."]}}